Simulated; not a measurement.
{"formula": "CoNi2Rh", "space_group": "Ama2", "property": "electric field gradients and quadrupole couplings", "method": {"name": "r²SCAN", "program": "our DFT code", "known_error": "In our tests on 74 crystals, none a known magnet or with a U, 83 quadrupole couplings lay typically 10% from the measured ones, but small ones can be far off, and in four salts with nearly degenerate d orbitals Fe's Mössbauer splittings were mostly 1.6 to 3 times too large."}, "notes": ["The gradients are for atoms at rest. Vzz is the tensor's principal value of largest size. A coupling is the size of eQVzz/h, for the isotope's tabulated quadrupole moment Q (Stone, IAEA, INDC(NDS)-0833, 2021). A site's number counts its element's sites in the structure's order.", "The gradients are those of the magnetic state, whose order, uneven filling of the orbitals or slight distortion can give a site a gradient or an asymmetry that the structure's symmetry forbids. Where it makes a site's atoms differ, the largest is given. An NQR line leaves out the hyperfine field of that order, which would split it.", "The remaining notes are on the crystal's structure and ground state.", "r²SCAN puts the magnetic metals Cr, Fe and Co too low in energy beside many of their compounds, so one that has been made can seem unstable, most of all where that element is among its competing phases.", "r²SCAN can give a metal moments that are too large, or that the real one lacks, and can choose the wrong order."], "caution": "Some of these results are doubtful; see the notes after them.", "structure": {"cell": {"a": 4.087, "b": 8.823, "c": 5.127}, "sites": [["Co", "4b", 0.25, 0.0826, 0], ["Ni", "4b", 0.25, 0.0821, 0.4843], ["Ni", "4b", 0.25, 0.3368, 0.7464], ["Rh", "4b", 0.25, 0.3356, 0.2424]], "relaxed_in": "r²SCAN", "starting_structure": "a calculated one from the Alexandria database"}, "values": {"sites": {"Co": {"Vzz_1e21_V_per_m2": 1.92, "asymmetry": 0.05, "Vzz_axis": "along c (towards a neighbouring Ni)", "isotope": "59Co", "quadrupole_coupling_size_MHz": 19.5, "highest_NQR_line_MHz": 4.17}, "Ni1": {"Vzz_1e21_V_per_m2": -1.31, "asymmetry": 0.68, "isotope": "61Ni", "quadrupole_coupling_size_MHz": 5.14, "highest_NQR_line_MHz": 2.76}, "Ni2": {"Vzz_1e21_V_per_m2": 0.94, "asymmetry": 0.79, "isotope": "61Ni", "quadrupole_coupling_size_MHz": 3.68, "highest_NQR_line_MHz": 2.02}, "Rh": {"Vzz_1e21_V_per_m2": 0.81, "asymmetry": 0.37}}}, "ground_state": {"method": "r²SCAN", "program": "our DFT code", "energy_above_hull_meV_per_atom": 2, "magnetic_order": "ferromagnetic"}, "notes_on_the_results": {"notes": ["Among the atoms of Co, Vzz lies along 2 different directions.", "By Löwdin's projections, Co's d orbitals hold 7.66 electrons, and dxy + dx²−y² − (dxz + dyz)/2 − dz² is +0.04, with z along the axis of Vzz. These counts move charge from anions to cations, so they compare only between sites with like neighbours, and to about 0.03 electron. A positive imbalance makes Vzz more positive, but uneven p orbitals, which aren't counted, often outweigh it.", "The gradient at Ni1 and Ni2 is less sure than the known error says. In our repeats of gradients over 0.3 × 10²¹ V/m² that passed our other checks, our DFT code's and VASP's sizes differed by over a quarter at 17 of 48 sites of Ni and 12 of 44 of Ir, against 4% of all others.", "At Ni1, Ni2 and Rh, a coarser mesh of k-points may change the gradient by up to a quarter, or by 0.04 × 10²¹ V/m² where it is small.", "The remaining notes are on the crystal's structure and ground state.", "The ground state leaves out spin–orbit coupling, which is strong on Rh, and can change or remove the moments, and with them the order and any gap."]}, "run_times": {"this_property": ["Our DFT code, r²SCAN single point with electric field gradients, 2 runs (8 atoms, spin-polarised): 3.3 min (2,048 k-points) and 4.4 min (4,352 k-points) on 16 vCPUs.", "Our DFT code, r²SCAN single point (8 atoms, 1,000 k-points, spin-polarised): 92 s on 16 vCPUs (AMD EPYC).", "Together these used 2.5 vCPU-hours."]}}